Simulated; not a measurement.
{"material": "R-3c Ti₂O₃(0001) on P6₃/mmc La(0001)", "family": "joints between two conductors", "design": {"substrate": "La", "film": "Ti2O3", "fit": 1}, "method": "One abrupt interface between two stoichiometric slabs in vacuum, at 0 K, with the film strained to the substrate. Indices are on the axes of each space group's standard setting. Each crystal was relaxed beforehand in r²SCAN+rVV10 in VASP. The learned potential PET-MAD ranked its faces and endings, and with D3 chose the arrangement, and but for magnetic metals and some other magnets set the film's thinning and inner displacements and each slab's far face, which DFT holds as they are. r²SCAN+rVV10 in our DFT code (PAW, 480 eV, dipole correction) relaxed up to 6 Å on each side of the interface, and the same atoms of each slab alone, for up to three pairs of endings. The values are those of the pair with the highest work of separation less the cost of its two cuts, which is the potential's less what the bare slabs gain in DFT.", "check_against_measurements": {"summary": "The works were compared with published values for 30 pairs. The 6 pairs of solid elements, whose values rest on estimated surface energies, were 0.27 J/m² off (root mean square), but the 24 of a metal on a carbide, nitride or boride, mostly measured as liquid drops and then raised by 28% (the median by which the solid metals' calculated surface energies exceed their liquids' measured surface tensions), were 1.3 J/m² too high on average, and their differences hardly beat predicting none (1.15 against 1.26 J/m²). The work functions of 41 faces, nearly all of elements, were 0.31 eV off, and 0.11 eV too low on average. Works between other compounds, and the distance, are unchecked. About a fifth of the library was added after this comparison: most of its magnets, ordered alloys and semimetals, every crystal of over 24 atoms, and those with Pr, Nd or a noble gas.", "properties": {"work of separation": {"bar": "missed, with an error in a change of 1.18 J/m², against a bar of 0.45 and 1.44 for predicting no change", "least_change_taken_as_resolved": "1.45 J/m²"}, "contact potential": {"bar": "missed, with an error in a change of 0.41 eV, against a bar of 0.30 and 0.82 for predicting no change", "least_change_taken_as_resolved": "0.45 eV"}}}, "warnings": ["Nothing tests how far the two crystals would react in time, or whether this interface could be grown. Other faces, endings or oxygen contents can give very different values."], "caution": "Some of these results are doubtful; see the notes after them.", "substrate": {"formula": "La", "space_group": "P6_3/mmc", "lattice_lengths_A": [3.75, 3.75, 11.956], "face": "(0001)", "cells_in_the_ending": 1, "outer_planes_before_relaxing": "La, La at 3.0 Å", "bare_work_function_eV": 3.35}, "film": {"formula": "Ti2O3", "space_group": "R-3c", "lattice_lengths_A": [5.09, 5.09, 13.769], "face": "(0001)", "cells_in_the_ending": 1, "outer_planes_before_relaxing": "Ti, O₃ at 1.0 Å, Ti at 2.0 Å, Ti at 2.3 Å", "on_the_relaxed_bare_face": "each element's outermost atom lies at a depth of 0.0 Å for O and 0.0 Å for Ti", "note": "The lattice lengths are the unstrained crystal's, and the bare levels the strained film's.", "bare_work_function_eV": 3.35}, "fit": "4 cells of Ti₂O₃(0001) on 7 of La(0001), with [2-1-10] along [5-4-10], in 85.3 Å² and 148 atoms; the film is strained by −2.5% and −2.5% in the plane and +3.4% along its normal", "values": {"work_of_separation_J_per_m2": 2.28, "shortest_distance_across_A": 2.34, "contact_potential_eV": 0.0}, "standard_errors": {}, "definitions": {"work_of_separation_J_per_m2": "The energy to part the interface into two relaxed slabs, with the film still strained.", "shortest_distance_across_A": "The shortest distance between an atom of the substrate and one of the film.", "contact_potential_eV": "The film's work function less the substrate's, on the bare faces that join."}, "search": ["the learned potential PET-MAD, with D3's dispersion, relaxed 32 placings, and has a work of separation of 2.18 J/m² for this one", "La ends, before relaxing and in one cell of its face, in La, La at 3.0 Å", "Ti₂O₃ ends, before relaxing and in one cell of its face, in Ti, O₃ at 1.0 Å, Ti at 2.0 Å, Ti at 2.3 Å"], "other_endings": [], "bonding": "shortest distance across 2.34 Å (O–La, the film's atom first); contacts within 1.17 times their covalent radii and 0.7 Å of both atoms' shortest: O–La 19.9 per nm² at 2.34–2.85 Å, Ti–La 2.3 per nm² at 3.36–3.47 Å", "structure": {"cell_A": [[-1.875, 9.743, 0.0], [-7.501, -6.496, 0.0], [0.0, 0.0, 38.4]], "symbols": "La La La La La La La La La La La La La La La La La La La La La La La La La La La La Ti O O O Ti Ti O O O Ti Ti O O O Ti Ti O O O Ti Ti O O O Ti Ti O O O Ti Ti O O O Ti Ti O O O Ti Ti O O O Ti Ti O O O Ti Ti O O O Ti Ti O O O Ti Ti O O O Ti Ti O O O Ti Ti O O O Ti Ti O O O Ti Ti O O O Ti Ti O O O Ti Ti O O O Ti Ti O O O Ti Ti O O O Ti Ti O O O Ti Ti O O O Ti Ti O O O Ti", "substrate_atoms": 28, "positions_from_the_learned_potential_A": [[-5.62, -1.09, 7.3], [-5.61, -3.26, 10.07], [-3.91, -2.27, 12.82], [-4.57, -2.48, 16.71], [-7.5, 2.16, 7.3], [-7.49, -0.01, 10.07], [-5.96, 1.25, 13.08], [-7.9, -0.06, 16.69], [-3.75, 2.16, 7.3], [-3.74, -0.01, 10.07], [-1.55, 1.06, 12.92], [-3.81, 0.05, 14.85], [-5.62, 5.41, 7.3], [-5.61, 3.24, 10.07], [-3.76, 3.91, 12.97], [-5.75, 3.06, 16.56], [-7.5, -4.34, 7.3], [-9.36, 3.24, 10.07], [-7.48, 4.6, 13.49], [-0.4, -0.08, 16.75], [-1.87, 5.41, 7.3], [-1.86, 3.24, 10.07], [-7.42, -2.03, 13.75], [-2.27, 3.03, 16.05], [-1.87, -1.09, 7.3], [-3.74, 6.48, 10.07], [-1.84, 7.7, 13.15], [-3.84, 6.24, 14.86], [-5.18, 2.58, 31.1], [-7.67, 0.48, 30.5], [-6.8, 3.1, 30.51], [-2.02, 9.05, 30.51], [-2.37, 3.12, 29.4], [-8.0, 2.05, 29.29], [-6.45, 1.45, 28.16], [-3.57, 2.05, 28.15], [-5.54, 4.25, 28.15], [-5.19, 2.58, 27.1], [-2.38, 3.12, 26.84], [-4.9, 1.05, 25.78], [-4.01, 3.61, 25.78], [-6.67, 3.1, 25.78], [-8.0, 2.04, 24.74], [-5.19, 2.58, 24.45], [-8.3, 3.58, 23.4], [-1.69, 7.51, 23.41], [-6.52, 1.53, 23.4], [-2.4, 3.13, 22.31], [-8.02, 2.04, 22.16], [-6.78, 3.17, 20.99], [-4.92, 0.97, 21.11], [-3.84, 3.6, 20.96], [-5.21, 2.52, 19.78], [-2.25, 3.13, 19.59], [-5.45, 4.3, 18.66], [-6.39, 1.49, 18.28], [-3.75, 2.4, 18.32], [-7.86, 2.02, 19.59], [-0.49, 0.96, 31.1], [-2.99, -1.15, 30.5], [-2.11, 1.47, 30.51], [-4.83, 0.93, 30.51], [-7.06, 4.74, 29.4], [-3.31, 0.42, 29.29], [-1.76, -0.18, 28.16], [-8.26, 3.68, 28.15], [-0.85, 2.62, 28.15], [-0.5, 0.96, 27.1], [-7.07, 4.75, 26.84], [-2.08, 9.17, 25.78], [-6.82, -4.51, 25.78], [-1.98, 1.48, 25.78], [-3.31, 0.42, 24.74], [-0.5, 0.96, 24.45], [-3.61, 1.95, 23.4], [-4.5, -0.61, 23.41], [-1.84, -0.09, 23.4], [-7.08, 4.76, 22.36], [-3.3, 0.42, 22.07], [-2.09, 1.58, 20.99], [-2.06, 8.99, 20.87], [-6.7, -4.55, 21.01], [-0.58, 1.07, 19.81], [-7.06, 4.73, 19.69], [-1.07, 2.09, 18.1], [-1.78, -0.23, 18.73], [-8.35, 3.71, 18.59], [-3.39, 0.56, 18.12], [-4.24, -2.29, 31.1], [-6.74, -4.4, 30.5], [-5.86, -1.77, 30.51], [-1.08, 4.17, 30.51], [-3.31, 7.99, 29.4], [-7.07, -2.83, 29.29], [-5.52, -3.42, 28.16], [-4.51, 6.92, 28.15], [-4.6, -0.63, 28.15], [-4.25, -2.29, 27.1], [-3.32, 8.0, 26.84], [-5.83, 5.92, 25.78], [-3.07, -1.26, 25.78], [-5.73, -1.77, 25.78], [-7.06, -2.83, 24.74], [-4.25, -2.29, 24.45], [-7.36, -1.29, 23.4], [-0.75, 2.64, 23.41], [-5.59, -3.34, 23.4], [-3.32, 8.0, 22.35], [-7.08, -2.84, 22.05], [-5.8, -1.63, 21.06], [-5.89, 5.79, 21.04], [-2.92, -1.28, 21.03], [-4.27, -2.29, 20.0], [-3.32, 7.78, 19.68], [-4.55, -0.82, 18.65], [-5.6, -3.31, 18.74], [-4.74, 6.89, 18.64], [-7.39, -2.89, 18.23], [-1.43, 5.83, 31.1], [-3.92, 3.72, 30.5], [-3.05, 6.35, 30.51], [-5.77, 5.8, 30.51], [-6.12, -0.13, 29.4], [-4.25, 5.29, 29.29], [-2.7, 4.69, 28.16], [-7.32, -1.2, 28.15], [-1.79, 7.49, 28.15], [-1.44, 5.83, 27.1], [-6.13, -0.12, 26.84], [-1.15, 4.29, 25.78], [-7.76, 0.36, 25.78], [-2.92, 6.35, 25.78], [-4.25, 5.29, 24.74], [-1.44, 5.83, 24.45], [-4.55, 6.83, 23.4], [-5.44, 4.26, 23.41], [-2.77, 4.78, 23.4], [-6.13, -0.13, 22.38], [-4.23, 5.21, 22.04], [-2.95, 6.43, 21.13], [-1.23, 4.18, 21.05], [-7.64, 0.44, 20.95], [-1.53, 5.76, 19.79], [-6.01, 0.04, 19.72], [-1.71, 7.49, 18.43], [-2.04, 4.64, 18.08], [-7.29, -1.1, 18.78], [-3.86, 5.27, 18.15]], "relaxed_positions_A": [[-5.62, -1.09, 7.3], [-5.61, -3.26, 10.07], [-3.76, -2.4, 12.87], [-4.56, -2.49, 16.95], [-7.5, 2.16, 7.3], [-7.49, -0.01, 10.07], [-5.79, 1.05, 13.08], [-7.89, -0.23, 16.92], [-3.75, 2.16, 7.3], [-3.74, -0.01, 10.07], [-1.68, 1.07, 12.86], [-3.67, -0.06, 14.98], [-5.62, 5.41, 7.3], [-5.61, 3.24, 10.07], [-3.73, 3.91, 12.99], [-5.95, 3.01, 16.79], [-7.5, -4.34, 7.3], [-9.36, 3.24, 10.07], [-7.41, 4.24, 13.16], [-0.53, -0.21, 16.88], [-1.87, 5.41, 7.3], [-1.86, 3.24, 10.07], [-7.39, -2.3, 13.48], [-2.3, 3.08, 16.28], [-1.87, -1.09, 7.3], [-3.74, 6.48, 10.07], [-1.82, 7.58, 13.23], [-3.85, 6.07, 15.26], [-5.21, 2.5, 31.25], [-7.71, 0.39, 30.66], [-6.83, 3.01, 30.66], [-2.05, 8.96, 30.66], [-2.4, 3.03, 29.56], [-8.04, 1.96, 29.45], [-6.49, 1.36, 28.31], [-3.61, 1.96, 28.31], [-5.57, 4.16, 28.3], [-5.22, 2.49, 27.25], [-2.41, 3.04, 27.0], [-4.93, 0.96, 25.93], [-4.04, 3.52, 25.93], [-6.7, 3.01, 25.93], [-8.04, 1.96, 24.89], [-5.22, 2.5, 24.6], [-8.33, 3.49, 23.56], [-1.72, 7.42, 23.56], [-6.56, 1.44, 23.56], [-2.42, 3.04, 22.51], [-8.04, 1.96, 22.31], [-6.87, 3.08, 21.08], [-5.02, 0.91, 21.33], [-3.87, 3.57, 21.18], [-5.1, 2.45, 19.95], [-2.42, 2.91, 19.79], [-5.68, 4.15, 18.88], [-6.47, 1.42, 18.54], [-3.86, 2.59, 18.27], [-8.0, 1.94, 19.71], [-0.53, 0.87, 31.25], [-3.02, -1.24, 30.66], [-2.14, 1.39, 30.66], [-4.86, 0.84, 30.66], [-7.09, 4.65, 29.56], [-3.35, 0.34, 29.45], [-1.8, -0.26, 28.31], [-8.3, 3.59, 28.31], [-0.88, 2.54, 28.3], [-0.53, 0.87, 27.25], [-7.1, 4.66, 27.0], [-2.12, 9.08, 25.93], [-6.85, -4.6, 25.93], [-2.02, 1.39, 25.93], [-3.35, 0.33, 24.89], [-0.54, 0.87, 24.6], [-3.65, 1.87, 23.56], [-4.53, -0.69, 23.56], [-1.87, -0.18, 23.56], [-7.1, 4.66, 22.52], [-3.35, 0.32, 22.21], [-2.07, 1.5, 21.27], [-2.09, 8.86, 21.05], [-6.77, -4.65, 21.29], [-0.65, 0.96, 19.96], [-7.28, 4.74, 19.87], [-1.25, 1.95, 18.22], [-1.78, -0.38, 18.89], [-8.39, 3.56, 18.64], [-3.35, 0.65, 18.36], [-4.28, -2.37, 31.25], [-6.77, -4.48, 30.66], [-5.89, -1.86, 30.66], [-1.11, 4.09, 30.66], [-3.34, 7.9, 29.56], [-7.1, -2.91, 29.45], [-5.55, -3.51, 28.31], [-4.55, 6.84, 28.31], [-4.63, -0.71, 28.3], [-4.28, -2.38, 27.25], [-3.35, 7.91, 27.0], [-5.87, 5.83, 25.93], [-3.1, -1.35, 25.93], [-5.77, -1.86, 25.93], [-7.1, -2.92, 24.89], [-4.29, -2.38, 24.6], [-7.4, -1.38, 23.56], [-0.78, 2.55, 23.56], [-5.62, -3.43, 23.56], [-3.36, 7.92, 22.53], [-7.1, -2.93, 22.22], [-5.84, -1.71, 21.22], [-5.95, 5.66, 21.2], [-2.92, -1.37, 21.2], [-4.27, -2.39, 20.17], [-3.35, 7.62, 19.83], [-4.44, -0.86, 18.84], [-5.61, -3.32, 18.9], [-4.76, 6.68, 18.84], [-7.51, -3.08, 18.58], [-1.46, 5.75, 31.25], [-3.96, 3.64, 30.66], [-3.08, 6.26, 30.66], [-5.8, 5.71, 30.66], [-6.15, -0.22, 29.56], [-4.29, 5.21, 29.45], [-2.74, 4.61, 28.31], [-7.36, -1.28, 28.31], [-1.82, 7.41, 28.3], [-1.47, 5.74, 27.25], [-6.16, -0.21, 27.0], [-1.18, 4.21, 25.93], [-7.79, 0.28, 25.93], [-2.95, 6.26, 25.93], [-4.29, 5.2, 24.89], [-1.47, 5.74, 24.6], [-4.58, 6.74, 23.56], [-5.47, 4.18, 23.56], [-2.81, 4.69, 23.56], [-6.16, -0.22, 22.54], [-4.29, 5.18, 22.22], [-2.96, 6.35, 21.32], [-1.24, 4.05, 21.19], [-7.63, 0.38, 21.07], [-1.54, 5.69, 20.0], [-5.92, -0.09, 19.87], [-1.74, 7.35, 18.57], [-2.02, 4.48, 18.44], [-7.27, -1.19, 18.97], [-3.95, 4.97, 18.43]], "largest_force_eV_per_A": 0.068}, "notes_on_the_results": {"warnings": ["The joined cell has rearranged, moving an atom of La in La by 1.5 Å and an atom of Ti in Ti₂O₃ by 1.9 Å, and another search could end elsewhere.", "In the joined cell, through much of the slab of La, some distances between neighbours have changed by about 0.4 Å beyond any strain, so it may no longer have the structure that is named.", "Alone, the slab of Ti₂O₃ has rearranged, moving an atom of Ti by 1.8 Å, much as in the joined cell. Its bare levels are that slab's, and the work is measured against it."]}, "run_times": ["structure search with the learned potential PET-MAD and D3 (148 atoms): 364 s on 16 vCPUs (AMD EPYC).", "r²SCAN+rVV10 relaxation of a slab in our DFT code, 2 runs (120 to 148 atoms): 340 to 1,699 s each on 16 vCPUs (AMD EPYC).", "r²SCAN+rVV10 single point of a slab in our DFT code, 2 runs (120 to 148 atoms): 152 to 438 s each on 16 vCPUs (AMD EPYC).", "r²SCAN+rVV10 relaxation of a slab in our DFT code (28 atoms): 144 s on 16 vCPUs (Intel Xeon).", "r²SCAN+rVV10 single point of a slab in our DFT code (28 atoms): 123 s on 16 vCPUs (Intel Xeon)."]}